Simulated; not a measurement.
{"formula": "Sc2MgIn", "space_group": "Pmmm", "property": "relaxed structure and formation energy", "method": {"name": "r²SCAN", "program": "dft", "known_error": "On alloys and other crystals with few anions or none in our tests, it missed measured formation enthalpies by 0.05 eV per atom and volumes by 1.5% on average. Its competing phases and elements may have used any of our builds. Put on one zero, their energies agreed within 0.13 meV per atom in nine of ten, but about one magnetic run in fifty ended in another state."}, "notes": ["A learned potential took the relaxation's first steps, and DFT finished it. No distortion of lower symmetry was looked for, except any that an order of spins or orbitals brings, so the crystal may be unstable against one.", "The hull is built from a list of measured and predicted phases of these elements, in the same method. Most of those were relaxed by a learned potential and then loosely by DFT, which in a few left the potential's cell as it was.", "In our tests the cohesive energies of 22 transition metals missed by 0.4 eV per atom on average, and a compound carries its elements' errors in proportion.", "The states at the Fermi level are averaged over about 0.1 eV.", "The formation energy is relative to hcp Sc (ferromagnetic in r²SCAN, unlike the real metal; the moments lower that metal by about 40 meV per Sc atom), hcp Mg and tetragonal In."], "caution": "Some of these results are doubtful; see the notes after them.", "values": {"formation_energy_eV_per_atom": -0.317, "energy_above_hull_meV_per_atom": 43, "cohesive_energy_eV_per_atom": 3.36, "band_gap_eV": 0.0, "states_at_fermi_level_per_eV_per_atom": 0.74, "unenhanced_sommerfeld_coefficient_mJ_per_K2_per_mol_of_atoms": 1.75, "density_g_per_cm3": 4.19, "volume_Å3_per_atom": 22.68, "magnetic_order": "antiferromagnetic", "kind_of_order_is_decided_in_this_method": false, "net_moment_μB_per_formula_unit": 0.0, "dimensions_of_bonding": 3, "is_polar": false, "nearest_neighbours_Å": {"Sc–In": 3.13, "Sc–Mg": 3.17}, "neighbours": {"Sc": "4 In at 3.13 Å, 4 Sc (1 at 3.14, 2 at 3.25 and 1 at 3.30 Å) and 4 Mg at 3.17 Å [cuboctahedron]", "Mg": "8 Sc at 3.17 Å, 2 In at 3.22 Å and 2 Mg at 3.25 Å [cuboctahedron]", "In": "8 Sc at 3.13 Å, 2 Mg at 3.22 Å and 2 In at 3.25 Å [cuboctahedron]"}, "lowest_mixture_of_other_formulas": [{"formula": "Sc2In", "space_group": "P6_3/mmc", "share_of_atoms": 0.75, "formation_energy_eV_per_atom": -0.477, "structure_is_from": "the Materials Project"}, {"formula": "Mg", "share_of_atoms": 0.25}], "energy_above_that_mixture_meV_per_atom": 40}, "structure": {"cell": {"a": 3.255, "b": 4.33, "c": 6.437}, "sites": [["Sc", "2q", 0, 0, 0.2561], ["Mg", "1f", 0.5, 0.5, 0], ["In", "1h", 0.5, 0.5, 0.5]], "relaxed_in": "r²SCAN", "before_relaxation": {"source": "a calculated one from the Alexandria database", "space_group": "Pmmm", "cell": {"a": 3.242, "b": 4.358, "c": 6.427}, "sites": [["Sc", "2q", 0, 0, 0.2534], ["Mg", "1f", 0.5, 0.5, 0], ["In", "1h", 0.5, 0.5, 0.5]]}}, "notes_on_the_results": {"notes": ["The crystal lies 43 meV per atom above another structure of this formula, one from OQMD in space group Cmcm. That structure has a formation energy of −0.360 eV per atom and 22.4 Å³ per atom, and is listed with 8 atoms in its primitive cell. On its own mesh of k-points, that structure's gap is zero in r²SCAN.", "The magnetic order is undecided, since the lowest states are too close to rank with confidence. DFT often gives a metal weak moments that the real one lacks, so this one's may not be real."]}, "run_times": {"relaxation_and_ground_state": ["The learned potential PET-MAD, first guess at the structure, which DFT may not use (4 atoms): 13 s on 4 vCPUs (AMD EPYC).", "r²SCAN single point, 22 runs: from 4 s (4 atoms, 336 k-points, light settings) to 23 s (8 atoms, 168 k-points, spin-polarised, light settings) on 4 vCPUs, summing to 4.2 min.", "r²SCAN single point, 2 runs (spin-polarised): 23 s (8 atoms, 1,120 k-points) and 38 s (16 atoms, 90 k-points, light settings) on 16 vCPUs (Intel Xeon).", "r²SCAN relaxation, 4 runs (spin-polarised): from 7 s (4 atoms, 384 k-points, 7 steps) to 47 s (8 atoms, 1,120 k-points, 4 steps) on 16 vCPUs, summing to 2.2 min.", "r²SCAN single point with band energies (8 atoms, 1,120 k-points, bands at 212 k-points, spin-polarised): 35 s on 16 vCPUs (Intel Xeon).", "Together these used 79 vCPU-minutes."]}}